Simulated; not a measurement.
{"formula": "CaNiAs", "space_group": "P-6m2", "property": "surface energy and work function", "of": {"face": "(0 0 0 1)", "terminations": ["Ca, with NiAs at 2.11 Å beneath it as cut", "NiAs, with Ca at 2.11 Å beneath it as cut"]}, "method": {"name": "r²SCAN on a slab", "program": "dft", "known_error": "In our r²SCAN tests, work functions were 0.2 eV too low on average and up to 0.7 (37 faces of 16 crystals), and five elements' mean surface energies within 21% of measurement; compounds' are untested."}, "notes": ["The slab has no spin, so any moment that Ni would take up at the face is left out.", "The surface stress is rough: in our test on one face of a metal, it went from 0.8 to 1.9 N/m with the mesh and the thickness.", "The cut breaks 21.9 Ca–As (3.12 Å) and 21.9 Ca–Ni (3.12 Å) bonds per nm², for the two new faces together.", "The slab's two sides differ, so its energy and stress are their means, and any pair of numbers is in the order of the terminations.", "The slab is bare and stoichiometric. A learned potential (PET-OMat) chose its cut and starting positions, from which r²SCAN relaxed it, with its middle held. A reconstruction may have been missed, and no other thickness was tried."], "structure": {"cell": {"a": 3.98, "c": 4.223}, "sites": [["Ca", "1a", 0, 0, 0], ["Ni", "1d", "1/3", "2/3", 0.5], ["As", "1f", "2/3", "1/3", 0.5]], "relaxed_in": "r²SCAN", "starting_structure": "a calculated one from the Alexandria database", "slab": {"atoms": 12, "thickness_A": 16.9, "surface_cell": {"a": 3.98, "b": 3.98, "gamma": 120.0}}}, "values": {"mean_surface_energy_J_per_m2": 1.37, "work_function_eV": [3.38, 5.28], "mean_tensile_surface_stress_averaged_over_directions_N_per_m": -0.2, "outer_atoms_move_out_from_slab_middle_A": [{"Ca": -0.25}, {"Ni": -0.04, "As": -0.03}]}, "ground_state": {"method": "r²SCAN", "program": "dft", "energy_above_hull_meV_per_atom": 0, "magnetic_order": "none"}, "notes_on_the_results": {"notes": ["Another cut of this face gives 1.26 J/m²."]}, "run_times": {"this_property": ["The learned potential PET-OMat, first guess at the structure, which DFT may not use (3 atoms): 9 s on 4 vCPUs (AMD EPYC).", "The learned potential PET-OMat, screening and relaxations of candidate slabs, 3 runs (at most 112 atoms): from 21 s (1 face) to 98 s (12 faces) on 16 vCPUs, summing to 2.6 min.", "r²SCAN relaxation in a fixed cell, 4 runs (cell with vacuum, 4 steps): from 12 s (12 atoms, 100 k-points) to 84 s (30 atoms, 50 k-points) on 16 vCPUs, summing to 3.3 min.", "r²SCAN single point, 4 runs: from 20 s (6 atoms, 1,792 k-points) to 70 s (30 atoms, 98 k-points, cell with vacuum) on 16 vCPUs (AMD EPYC), summing to 3.2 min.", "r²SCAN single point, 4 runs: from 12 s (3 atoms, 3,136 k-points) to 1.8 min (3 atoms, 4,900 k-points) on 4 vCPUs (Intel Xeon), summing to 3.8 min.", "Together these used 2.7 vCPU-hours.", "These runs were for 4 cuts of its faces together."]}}